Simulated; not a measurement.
{"formula": "Cs3Ag2CaCl9", "space_group": "P-3m1", "property": "orbital make-up of the electronic states", "method": {"name": "r²SCAN+rVV10, with Löwdin's projections of the states", "program": "our DFT code", "known_error": "In our tests on 61 crystals, our DFT code and VASP agreed within 0.05 eV on a centre and 1 point on a share nine times in ten, but another choice of orbitals often changes a share by 10 to 60% of itself, and typically moves a centre by 0.1 eV, or by 0.3 for an early metal's d and 0.7 for a metal's p."}, "notes": ["Our DFT code projects the states on free atoms' orbitals, made orthogonal by Löwdin's method, and our own script averages over energy, so counts and shares are approximate.", "A shell's centre is the mean energy of the middle 80% of its filled states, over all its element's atoms, and its marks are the means around their 10% and 90% points. Its count includes its share of the bonds, so a formally empty shell has one too.", "Energies are from the Fermi level, and states are counted down to −12 eV, or −17 for Cs 5p and Cl 3p. A shell may have gaps between its marks, so its centre is a mean and needn't be a level. Weight in a distant band can pull a mark far out, and the centre too.", "Densities of states are of both spins, and are converged to about 5%, except beside narrow peaks and in dips. Those at the Fermi level are averaged over about 0.1 eV, so beside a steep edge they take in its tail.", "The empty d shell of Cs isn't projected on, though those of Ca, Sr and Ba are. So the other atoms' figures take in part of that weight, and can read up to about a fifth higher than they would beside one of those three.", "The rest of the states lies in shells that aren't named, such as most elements' outer s, or in no orbital, as between the atoms. Most metals' empty p shells aren't projected on, so their neighbours' counts and shares take in part of that weight.", "The empty d shell of Ca is projected on for the shares, and not for the counts.", "The d shell of Ca is wide enough to take in part of the neighbours' states, so its weight at the Fermi level can be too high.", "These states are calculated without spin–orbit coupling, which would split Cs 5p."], "caution": "The crystal's structure or ground state is in some doubt; see the notes after the results.", "structure": {"cell": {"a": 7.335, "c": 9.027}, "sites": [["Cs", "1a", 0, 0, 0], ["Cs", "2d", "1/3", "2/3", 0.3348], ["Ag", "2d", "1/3", "2/3", 0.8441], ["Ca", "1b", 0, 0, 0.5], ["Cl", "3e", 0.5, 0, 0], ["Cl", "6i", 0.1701, 0.8299, 0.6748]], "relaxed_in": "r²SCAN+rVV10", "starting_structure": "a calculated one from the Alexandria database"}, "values": {"filled_shells": {"Cs 5p": {"electrons_per_atom": 6.0, "centre_eV": -6.74, "lower_mark_eV": -6.8, "upper_mark_eV": -6.5}, "Ag 4d": {"electrons_per_atom": 9.5, "centre_eV": -3.5, "lower_mark_eV": -4.8, "upper_mark_eV": -1.4}, "Cl 3p": {"electrons_per_atom": 5.6, "centre_eV": -2.17, "lower_mark_eV": -4.2, "upper_mark_eV": -1.2}}, "states_at_the_fermi_level_per_eV_per_atom": 0.31, "mean_states_per_eV_per_atom_in_ranges_from_the_fermi_level": {"−1.5 to 0 eV": 0.62, "−0.3 to 0 eV": 0.14, "0 to 0.3 eV": 0.44, "0 to 1.5 eV": 0.089}, "shares_at_the_fermi_level_percent": {"Cl 3p": 61, "Ag 4d": 35, "Ca 3d": 2, "the rest": 3}, "states_at_the_fermi_level_per_eV_per_atom_of_its_element": {"Ag 4d": 0.82, "Ca 3d": 0.072, "Cl 3p": 0.32}}, "ground_state": {"method": "r²SCAN+rVV10", "program": "our DFT code", "energy_above_hull_meV_per_atom": 40, "magnetic_order": "none"}, "notes_on_the_results": {"notes": ["Within 1.5 eV of the Fermi level the density of states, per eV and atom and averaged over about 0.1 eV, is highest (2.21) at the lower end of that range. Within 1.5 eV of the Fermi level it is lowest (0.000) at the upper end of that range.", "The remaining notes are on the crystal's structure and ground state.", "The ground state's Fermi level lies about 0.2 eV below a gap of about 4.1 eV, with 2 holes between them for every 15 atoms.", "By the formula's charges, there are holes on its Ag or its anions, which r²SCAN+rVV10 may spread too far. So the real crystal may have moments or a gap, as most other salts with such holes do in our calculations."]}, "run_times": {"this_property": ["Our DFT code, r²SCAN+rVV10 single point with density of states, 2 runs (15 atoms, 144 k-points, 968-point k-mesh for the density of states): 43 to 51 s each on 16 vCPUs (Intel Xeon).", "Of these, the runs added for the analysis of the shells (methods run: r²SCAN+rVV10) used 11 vCPU-minutes.", "Of these, the runs added for the analysis of the Fermi level (methods run: r²SCAN+rVV10) used 14 vCPU-minutes.", "A calculation may also rest on runs that weren't added for it."]}}